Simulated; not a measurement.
{"material": "amorphous SiO₂/largely crystalline HfO₂ with an oxide layer of 50% Ra and 50% Zr", "family": "dipole layers between amorphous silica and largely crystalline hafnia", "design": {"dopant": "Zr", "codopant": "Ra", "share": 50}, "added_cations_1e14_per_cm2": {"Ra": 3.63, "Zr": 3.63}, "method": "Learned potentials made this structure. NEP89 quenched the two films, and PET-MAD relaxed them, and then, with every mass set to 25 u, melted the middle of the stack at 5000 K, held it at 3200 K for 4.5 ps, cooled it to 1400 K in 9 ps and then to 100 K, and relaxed it. r²SCAN at 500 eV (PAW, Γ point, dipole correction) then relaxed it for up to 12 steps, towards 0.12 eV/Å. Atoms tagged 0 stayed where the potentials put them, and those tagged 2 moved as one body. The undoped stacks' and crystalline oxides' values were calculated beforehand in the DFT code, with the same PAW files. A threshold shift is the vacuum step of a blank, which is the same stack with a layer of HfO₂, less this stack's.", "check_against_measurements": "This method missed its check: for six elements, differences between mean shifts were 0.32 V off, where 0.25 was allowed and predicting no change gives 0.44. That supports a large change's direction, and not its size. The other quantities are unchecked. No measured shift was compared for Ra. No measured shift was compared for Zr.", "limits": "There is no silicon channel, gate metal or fixed charge, and the layer was put at the interface by hand. The potentials have no explicit long-range electrostatics. PET-MAD's energies favour large dipoles more than r²SCAN's do, so it probably exaggerates differences between layers. The slab's free faces can set its gap. The melt's height is fixed by an assumed volume for each oxide, which the added thickness mostly repeats.", "note": "This is one small glass. Its step scatters from glass to glass by 0.6 to 1.2 V, depending on the layer, so only the mean of many is a prediction. A state's shares are as the DFT code divides it among the atoms, and another division would give other shares.", "zero_of_the_shifts": "The blank only adds HfO₂ to HfO₂, which should shift nothing, yet its vacuum step lies 0.26 ± 0.05 V from that of the stack with no layer, for an unknown cause. So the zero of these shifts is unsure by about that much, and those from the blank were mostly more negative than the measured ones.", "threshold_shift_of_all_cells_V": {"mean": -0.737, "standard_error": 0.071, "cells": 128, "mean_from_the_stack_with_no_layer": -0.472}, "r2SCAN": {"vacuum_step_hafnia_less_silica_eV": -1.486, "slab_gap_eV": 3.955, "highest_filled_state_shares": {"O": 0.92, "Si": 0.03, "Hf": 0.0, "Zr": 0.01, "Ra": 0.03}, "lowest_empty_state_shares": {"O": 0.49, "Si": 0.01, "Hf": 0.38, "Zr": 0.01, "Ra": 0.12}, "threshold_shift_V": 0.117, "largest_force_left_eV_per_angstrom": 0.091, "dopants": {"Ra": {"effective_coordination_number": 5.67, "oxygen_bond_angstrom": 2.813, "share_of_its_oxygens_on_Si": 0.52, "share_of_its_oxygens_on_Hf": 0.33}, "Zr": {"effective_coordination_number": 4.76, "oxygen_bond_angstrom": 2.027, "share_of_its_oxygens_on_Si": 0.33, "share_of_its_oxygens_on_Hf": 0.44}}, "Si_O_Si_bridges": 43, "oxygens_on_one_Si": 10, "O_O_bonds": 0}, "structure_from_the_learned_potentials": {"cell_angstrom": [10.5, 10.5, 30.0], "elements": "O O Si O O O O Si Si O O Si O O O Si O O Si Si Si O O Si O O O Si O O Si Si O O O O O Si Si O O O Si Si O O Si O O Si O O O O O O O O O Si O Si Si O O O O Si Si O O Si Hf O O O Hf Hf O O O Hf O Hf O Hf Hf O O Hf Hf O O O O Hf O O O O Hf Hf O Hf Hf O O O O O O O O O Hf Hf Hf Hf O O O O O Hf O O Hf O O O O Hf O O O Hf Hf O O O Hf O O O Zr Zr O Zr Zr O O O O Ra O Ra Ra O O Ra O O O O", "tags": "10001011101011000110110111110011001110110101000100010101111001010000100011221212111121222222212221121212211211221112122212211111111212221122122111111111111111111111", "positions_angstrom": [[8.497, 2.659, 10.353], [0.514, 7.755, 8.213], [7.578, 5.099, 6.251], [5.448, 2.96, 7.606], [9.25, 0.682, 11.796], [6.96, 9.418, 6.034], [0.082, 7.496, 12.545], [9.334, 0.811, 16.211], [3.371, 0.109, 9.669], [1.35, 4.02, 5.667], [4.777, 9.219, 12.487], [0.034, 3.964, 6.651], [0.639, 2.051, 10.53], [2.522, 7.46, 11.682], [3.249, 5.728, 5.897], [6.077, 6.374, 8.505], [7.47, 6.648, 5.678], [10.013, 6.31, 10.107], [9.685, 1.507, 10.328], [3.808, 7.034, 6.661], [7.147, 2.484, 11.191], [6.36, 3.906, 11.067], [5.039, 7.69, 5.833], [8.265, 0.841, 13.124], [1.146, 5.229, 11.847], [6.787, 7.615, 12.8], [6.19, 1.295, 10.686], [4.701, 3.989, 11.382], [6.71, 7.757, 7.938], [0.316, 5.029, 7.843], [6.175, 10.393, 9.833], [3.446, 10.114, 12.72], [4.504, 6.445, 8.035], [2.979, 3.756, 7.738], [2.026, 9.394, 13.188], [3.002, 0.316, 11.283], [8.455, 1.985, 17.042], [4.164, 3.02, 8.562], [10.238, 6.118, 11.71], [7.438, 2.254, 12.8], [4.05, 3.232, 5.414], [2.052, 6.003, 9.536], [5.555, 2.891, 5.999], [1.64, 7.811, 13.016], [9.461, 0.794, 8.845], [3.743, 1.508, 8.971], [9.966, 0.881, 7.316], [4.718, 9.736, 9.714], [0.534, 10.145, 7.003], [2.902, 4.169, 6.147], [2.411, 9.718, 8.743], [6.265, 6.311, 10.109], [6.595, 4.036, 5.487], [8.924, 5.424, 12.283], [0.008, 2.388, 7.039], [6.94, 9.325, 10.783], [3.8, 5.315, 11.727], [4.375, 2.792, 12.361], [8.976, 0.896, 14.562], [0.559, 6.25, 8.854], [9.084, 4.483, 6.086], [6.403, 9.089, 12.316], [1.488, 8.949, 7.657], [4.21, 3.865, 9.878], [8.576, 0.774, 6.506], [6.12, 1.372, 5.824], [6.996, 5.216, 7.787], [7.029, 0.372, 6.76], [2.459, 5.962, 11.093], [2.605, 8.134, 6.771], [6.599, 0.377, 8.385], [6.583, 7.89, 6.314], [3.805, 1.989, 19.394], [2.291, 0.519, 18.999], [6.539, 5.61, 24.577], [1.62, 0.362, 22.771], [6.313, 3.866, 20.449], [2.731, 9.109, 23.053], [2.423, 2.089, 21.001], [9.397, 3.861, 22.573], [10.406, 5.646, 20.657], [3.617, 5.724, 19.135], [2.509, 3.73, 19.086], [1.097, 3.88, 20.544], [4.097, 2.112, 24.542], [6.327, 2.785, 17.202], [0.145, 0.359, 24.159], [4.15, 0.363, 22.577], [9.346, 2.112, 24.533], [2.734, 2.112, 23.062], [7.981, 5.61, 23.05], [9.344, 5.615, 24.529], [6.541, 9.105, 24.578], [5.262, 2.165, 20.8], [1.288, 2.11, 24.586], [5.396, 0.356, 24.162], [4.148, 3.859, 22.578], [10.257, 9.099, 20.475], [0.412, 1.089, 16.196], [6.866, 3.858, 22.771], [6.354, 7.245, 20.484], [5.394, 7.357, 24.156], [7.713, 5.574, 20.876], [5.395, 3.858, 24.163], [7.983, 2.109, 23.055], [5.083, 3.657, 18.774], [2.208, 7.388, 18.954], [1.617, 3.86, 22.772], [10.46, 2.194, 20.668], [7.336, 9.091, 20.888], [9.395, 7.359, 22.566], [6.867, 0.358, 22.768], [2.388, 5.632, 20.895], [7.764, 2.173, 20.893], [9.01, 2.155, 19.195], [0.142, 3.86, 24.161], [8.835, 9.239, 18.93], [2.731, 5.612, 23.056], [1.287, 5.612, 24.58], [9.399, 0.364, 22.571], [10.069, 7.323, 18.666], [4.145, 7.357, 22.572], [6.54, 2.106, 24.582], [6.422, 0.461, 20.653], [10.09, 0.453, 18.943], [7.613, 3.842, 18.807], [0.968, 0.392, 20.516], [7.543, 0.436, 19.022], [4.789, 7.624, 19.267], [5.218, 5.532, 20.538], [7.617, 7.318, 18.954], [0.142, 7.359, 24.153], [2.295, 9.129, 20.899], [1.614, 7.36, 22.761], [4.097, 9.108, 24.528], [7.981, 9.109, 23.048], [8.998, 5.653, 19.25], [5.888, 4.953, 13.291], [6.865, 7.359, 22.76], [1.289, 9.107, 24.578], [0.935, 7.428, 20.498], [9.346, 9.11, 24.523], [4.096, 5.612, 24.533], [10.187, 3.941, 18.813], [4.65, 0.102, 15.84], [7.004, 5.867, 11.93], [3.703, 0.588, 13.99], [3.409, 9.154, 18.992], [5.247, 3.202, 14.28], [3.456, 3.546, 14.812], [4.642, 1.519, 17.532], [3.304, 9.404, 17.011], [6.043, 4.218, 15.988], [0.949, 8.567, 16.353], [9.013, 9.798, 16.898], [1.634, 3.523, 16.609], [4.655, 6.664, 15.238], [3.378, 5.647, 17.24], [1.996, 7.083, 14.386], [1.615, 2.448, 12.735], [4.772, 10.434, 19.733], [5.686, 9.122, 15.636], [7.163, 10.181, 13.212], [6.016, 1.685, 15.43]]}, "structure_after_r2SCAN": {"cell_angstrom": [10.5, 10.5, 30.0], "elements": "O O Si O O O O Si Si O O Si O O O Si O O Si Si Si O O Si O O O Si O O Si Si O O O O O Si Si O O O Si Si O O Si O O Si O O O O O O O O O Si O Si Si O O O O Si Si O O Si Hf O O O Hf Hf O O O Hf O Hf O Hf Hf O O Hf Hf O O O O Hf O O O O Hf Hf O Hf Hf O O O O O O O O O Hf Hf Hf Hf O O O O O Hf O O Hf O O O O Hf O O O Hf Hf O O O Hf O O O Zr Zr O Zr Zr O O O O Ra O Ra Ra O O Ra O O O O", "tags": "10001011101011000110110111110011001110110101000100010101111001010000100011221212111121222222212221121212211211221112122212211111111212221122122111111111111111111111", "positions_angstrom": [[8.56, 2.717, 10.25], [0.514, 7.755, 8.213], [7.578, 5.099, 6.251], [5.448, 2.96, 7.606], [9.278, 0.749, 11.727], [6.96, 9.418, 6.034], [0.124, 7.593, 12.484], [9.528, 1.408, 16.023], [3.374, 0.11, 9.673], [1.35, 4.02, 5.667], [4.879, 9.251, 12.544], [0.034, 3.964, 6.651], [0.709, 2.076, 10.508], [2.549, 7.524, 11.656], [3.249, 5.728, 5.897], [6.077, 6.374, 8.505], [7.47, 6.648, 5.678], [10.011, 6.317, 10.11], [9.751, 1.562, 10.29], [3.808, 7.034, 6.661], [7.203, 2.574, 11.079], [6.458, 4.008, 10.968], [5.039, 7.69, 5.833], [8.322, 0.999, 13.044], [1.183, 5.294, 11.855], [6.945, 7.715, 12.819], [6.22, 1.372, 10.642], [4.799, 4.122, 11.332], [6.71, 7.757, 7.938], [0.316, 5.029, 7.843], [6.188, 10.443, 9.843], [3.537, 10.158, 12.718], [4.504, 6.445, 8.035], [2.979, 3.756, 7.738], [2.161, 9.4, 13.273], [3.026, 0.297, 11.288], [8.604, 2.564, 16.828], [4.164, 3.02, 8.562], [10.284, 6.176, 11.716], [7.49, 2.38, 12.685], [4.05, 3.232, 5.414], [2.051, 6.039, 9.511], [5.555, 2.891, 5.999], [1.68, 7.841, 13.002], [9.461, 0.794, 8.845], [3.743, 1.508, 8.971], [9.966, 0.881, 7.316], [4.74, 9.76, 9.735], [0.534, 10.145, 7.003], [2.902, 4.169, 6.147], [2.411, 9.718, 8.743], [6.253, 6.394, 10.1], [6.595, 4.036, 5.487], [8.989, 5.486, 12.341], [0.008, 2.388, 7.039], [6.989, 9.4, 10.789], [3.816, 5.389, 11.614], [4.45, 2.918, 12.304], [9.095, 1.215, 14.424], [0.559, 6.25, 8.854], [9.084, 4.483, 6.086], [6.516, 9.182, 12.34], [1.488, 8.949, 7.657], [4.323, 3.912, 9.827], [8.576, 0.774, 6.506], [6.12, 1.372, 5.824], [6.996, 5.216, 7.787], [7.029, 0.372, 6.76], [2.469, 6.021, 11.064], [2.605, 8.134, 6.771], [6.599, 0.377, 8.385], [6.583, 7.89, 6.314], [3.878, 2.66, 19.138], [2.398, 1.149, 18.823], [6.604, 6.279, 24.359], [1.684, 1.031, 22.553], [6.406, 4.502, 20.207], [2.796, 9.778, 22.835], [2.516, 2.765, 20.782], [9.461, 4.53, 22.355], [10.493, 6.294, 20.471], [3.736, 6.361, 18.931], [2.6, 4.391, 18.832], [1.212, 4.535, 20.29], [4.161, 2.781, 24.323], [6.475, 3.276, 17.026], [0.209, 1.028, 23.94], [4.214, 1.032, 22.359], [9.41, 2.781, 24.314], [2.798, 2.781, 22.844], [8.045, 6.278, 22.831], [9.408, 6.284, 24.31], [6.605, 9.774, 24.36], [5.342, 2.809, 20.556], [1.352, 2.779, 24.367], [5.46, 1.025, 23.944], [4.212, 4.528, 22.36], [10.358, 9.742, 20.262], [0.55, 1.88, 15.904], [6.931, 4.526, 22.552], [6.456, 7.9, 20.256], [5.459, 8.026, 23.938], [7.806, 6.225, 20.661], [5.459, 4.527, 23.945], [8.047, 2.778, 22.837], [5.186, 4.295, 18.549], [2.296, 8.025, 18.749], [1.682, 4.529, 22.554], [10.56, 2.868, 20.469], [7.447, 9.745, 20.679], [9.459, 8.028, 22.348], [6.932, 1.027, 22.55], [2.479, 6.284, 20.684], [7.857, 2.841, 20.677], [9.133, 2.82, 18.988], [0.207, 4.529, 23.943], [8.955, 9.887, 18.723], [2.795, 6.281, 22.837], [1.351, 6.281, 24.361], [9.463, 1.033, 22.352], [10.174, 7.945, 18.464], [4.21, 8.026, 22.353], [6.604, 2.775, 24.364], [6.521, 1.112, 20.422], [10.186, 1.114, 18.781], [7.718, 4.462, 18.575], [1.069, 1.056, 20.306], [7.639, 1.093, 18.791], [4.884, 8.249, 19.084], [5.331, 6.172, 20.33], [7.712, 7.956, 18.734], [0.206, 8.028, 23.935], [2.37, 9.772, 20.709], [1.678, 8.029, 22.543], [4.162, 9.777, 24.31], [8.045, 9.778, 22.829], [9.102, 6.298, 19.057], [5.824, 5.131, 13.047], [6.929, 8.028, 22.542], [1.353, 9.776, 24.36], [1.024, 8.064, 20.281], [9.411, 9.779, 24.305], [4.16, 6.281, 24.315], [10.292, 4.604, 18.604], [4.81, 0.51, 15.781], [7.105, 5.985, 11.851], [3.809, 0.71, 13.914], [3.502, 9.779, 18.846], [5.252, 3.45, 14.173], [3.482, 3.637, 14.788], [4.854, 2.023, 17.438], [3.386, 9.982, 16.879], [6.11, 4.627, 15.747], [1.114, 9.004, 16.161], [9.276, 10.409, 16.749], [1.617, 4.572, 16.253], [4.967, 7.102, 15.056], [3.53, 6.317, 17.046], [1.95, 7.075, 14.37], [1.656, 2.455, 12.881], [4.876, 11.006, 19.604], [5.863, 9.527, 15.68], [7.257, 10.305, 13.217], [6.182, 2.06, 15.321]]}, "run_times": ["melt and quench of 2 cells with the learned potential PET-MAD, 64 runs (164 atoms): 1,951 to 5,797 s each on 4 vCPUs (AMD EPYC, Intel Xeon).", "r²SCAN relaxation, 128 runs (164 atoms): 260 to 1,866 s each on 16 vCPUs (AMD EPYC, Intel Xeon).", "HSE06 single point, 4 runs (164 atoms): 632 to 1,075 s each on 16 vCPUs (AMD EPYC, Intel Xeon)."]}